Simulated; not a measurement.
{"formula": "Pd5TlP", "space_group": "P4/mmm", "property": "electron–phonon coupling and superconductivity", "method": {"name": "Harmonic phonons and their coupling to the electrons by linear response in PBEsol, with spin–orbit coupling, and then the isotropic Eliashberg equations, with an assumed μ* of 0.13, the conventional value (arXiv:cond-mat/9604124), which we take at the phonons' root mean square energy", "program": "dft", "known_error": "In our tests on 11 heavy superconductors it gave 0.4 to 3.4 times the measured transition temperatures, and typically 0.8 times."}, "notes": ["The mesh of phonons stands for a supercell 12 Å wide. The electrons' smearing of 0.4 eV, with which the phonons were calculated, can hide a weak charge-density wave. For the sums over the Fermi surface, the phonons and their coupling were interpolated onto a much denser mesh.", "A transition temperature of zero means that none was found down to 0.1 K.", "It's in PBEsol since we don't run r²SCAN's linear response with spin–orbit coupling."], "caution": "Some of these results are doubtful; see the notes after them.", "values": {"electron_phonon_coupling_lambda": 0.12, "lambda_by_the_element_that_moves": {"Pd": 0.08, "Tl": 0.02, "P": 0.01}, "three_lowest_branches_share_of_lambda_percent": 32, "most_strongly_coupled_share_of_the_zone_that_gives_half_of_lambda_percent": 40, "superconducting_temperature_K": 0.0, "superconducting_temperature_at_other_mu_star_K": {"0.10": 0, "0.16": 0}, "superconducting_temperature_anisotropic_K": 0.0, "sommerfeld_coefficient_with_phonon_enhancement_mJ_per_K2_per_mol_of_formula_units": 2.6, "states_of_both_spins_at_fermi_level_per_eV_per_atom": 0.14, "plasma_energy_eV": 3.2, "root_mean_square_fermi_speed_1e6_m_per_s": 0.66, "coupling_weighted_logarithmic_mean_phonon_energy_meV": 13, "coupling_weighted_root_mean_square_phonon_energy_meV": 18, "lambda_times_mean_square_phonon_energy_meV2": 40, "phonon_energy_below_which_half_of_lambda_lies_meV": 13, "highest_phonon_energy_meV": 42}, "structure": {"cell": {"a": 3.964, "c": 7.068}, "sites": [["Pd", "1a", 0, 0, 0], ["Pd", "4i", 0, 0.5, 0.3034], ["Tl", "1c", 0.5, 0.5, 0], ["P", "1b", 0, 0, 0.5]], "relaxed_in": "r²SCAN", "starting_structure": "a calculated one from the Materials Project"}, "ground_state": {"method": "r²SCAN", "program": "dft", "energy_above_hull_meV_per_atom": 0, "magnetic_order": "none"}, "notes_on_the_results": {"notes": ["The values aren't for the structure given, but for the one to which it relaxes again in PBEsol without spin–orbit coupling, where its volume is 2.4% smaller.", "With an eighth of the points on the mesh for the Fermi surface, λ comes out within 1%. The full mesh's density of states is within 3% of the converged one. The phonons' own mesh wasn't refined. At q = (0.5, 0, 0), q = (0.5, 0, 0.5), q = (0.5, 0.5, 0) and q = (0.5, 0.5, 0.5) in the reciprocal axes of the cell that is given, where a distortion would double the primitive cell, the phonons are merely interpolated, so an instability there could be missed."]}, "run_times": {"this_property": ["PBEsol single point, 2 runs (7 atoms): 7 s (96 k-points) and 11 s (810 k-points) on 4 vCPUs (Intel Xeon).", "PBEsol relaxation (7 atoms, 384 k-points, 5 steps): 14 s on 4 vCPUs (Intel Xeon).", "PBEsol+SOC DFPT electron–phonon coupling with its ground state, Boltzmann resistivity and Eliashberg equations (7 atoms, 486 k-points, 18-point q-mesh, 9,216-point fine k- and q-mesh): 24 min on 60 vCPUs (Intel Xeon).", "Together these used 24 vCPU-hours."]}}